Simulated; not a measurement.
{"formula": "Ba3Sc2TaO9", "space_group": "P-3m1", "property": "orbital make-up of the electronic states", "method": {"name": "r²SCAN, with Löwdin's projections of the states", "program": "our DFT code", "known_error": "In our tests on 61 crystals, our DFT code and VASP agreed within 0.05 eV on a centre and 1 point on a share nine times in ten, but another choice of orbitals often changes a share by 10 to 60% of itself, and typically moves a centre by 0.1 eV, or by 0.3 for an early metal's d and 0.7 for a metal's p."}, "notes": ["Our DFT code projects the states on free atoms' orbitals, made orthogonal by Löwdin's method, and our own script averages over energy, so counts and shares are approximate.", "A shell's centre is the mean energy of the middle 80% of its filled states, over all its element's atoms, and its marks are the means around their 10% and 90% points. Its count includes its share of the bonds, so a formally empty shell has one too.", "What a shell has below the lowest energy that is counted, as in the 2s bands of N, O and F, is left out, so its count can be short.", "Energies are from the Fermi level, and states are counted down to −12 eV, or −17 for Ba 5p. A shell may have gaps between its marks, so its centre is a mean and needn't be a level. Weight in a distant band can pull a mark far out, and the centre too.", "Densities of states are of both spins, and are converged to about 5%, except beside narrow peaks and in dips. Those at the Fermi level are averaged over about 0.1 eV, so beside a steep edge they take in its tail.", "The rest of the states lies in shells that aren't named, such as most elements' outer s, or in no orbital, as between the atoms. Most metals' empty p shells aren't projected on, so their neighbours' counts and shares take in part of that weight.", "The empty d shell of Ba is projected on for the shares, and not for the counts.", "The d shells of Ba and Sc are wide enough to take in part of the neighbours' states, so their weight in the filled states and at the Fermi level can be too high.", "These states are calculated without spin–orbit coupling, which would split Ba 5p and Ta 5d.", "The remaining notes are on the crystal's structure and ground state.", "r²SCAN can give a metal moments that are too large, or that the real one lacks, and can choose the wrong order."], "caution": "The crystal's structure or ground state is in some doubt; see the notes after the results.", "values": {"filled_shells": {"Ba 5p": {"electrons_per_atom": 5.9, "centre_eV": -10.42, "lower_mark_eV": -10.7, "upper_mark_eV": -9.4}, "Sc 3d": {"electrons_per_atom": 1.2, "centre_eV": -2.25, "lower_mark_eV": -4.3, "upper_mark_eV": -1.1}, "Ta 5d": {"electrons_per_atom": 2.4, "centre_eV": -3.34, "lower_mark_eV": -4.4, "upper_mark_eV": -2.5}, "O 2p": {"electrons_per_atom": 5.1, "centre_eV": -1.73, "lower_mark_eV": -3.6, "upper_mark_eV": -0.5}}, "states_at_the_fermi_level_per_eV_per_atom": 0.29, "mean_states_per_eV_per_atom_in_ranges_from_the_fermi_level": {"−1.5 to 0 eV": 0.97, "−0.3 to 0 eV": 0.46, "0 to 0.3 eV": 0.22, "0 to 1.5 eV": 0.044}, "shares_at_the_fermi_level_percent": {"O 2p": 95, "Ba 5d": 2, "Sc 3d": 1, "the rest": 2}, "states_at_the_fermi_level_per_eV_per_atom_of_its_element": {"Ba 5d": 0.032, "Sc 3d": 0.014, "Ta 5d": 0.005, "O 2p": 0.47}}, "structure": {"cell": {"a": 5.843, "c": 7.201}, "sites": [["Ba", "1a", 0, 0, 0], ["Ba", "2d", "1/3", "2/3", 0.3292], ["Sc", "2d", "1/3", "2/3", 0.8308], ["Ta", "1b", 0, 0, 0.5], ["O", "3e", 0.5, 0, 0], ["O", "6i", 0.1612, 0.8388, 0.6593]], "relaxed_in": "r²SCAN", "starting_structure": "a calculated one from the Alexandria database"}, "ground_state": {"method": "r²SCAN", "program": "our DFT code", "energy_above_hull_meV_per_atom": 31, "magnetic_order": "ferromagnetic", "kind_of_order_is_decided_in_this_method": false}, "notes_on_the_results": {"notes": ["Within 1.5 eV of the Fermi level the density of states, per eV and atom and averaged over about 0.1 eV, is highest (1.40) at −0.75 eV. It stays above half of that from −2.48 to −0.23 eV, which reaches beyond those 1.5 eV. Within 1.5 eV of the Fermi level it is lowest (0.000) at the upper end of that range.", "The remaining notes are on the crystal's structure and ground state.", "The magnetic order is undecided, since the lowest states are too close to rank with confidence.", "The ground state's Fermi level lies about 0.2 eV below a gap of about 3.7 eV, with 1 hole between them for every 15 atoms. The crystal's carriers and moments are those of holes in its anions' p bands. A functional without exact exchange spreads such holes too far, and so can a hybrid on the same symmetric structure. A real crystal would probably trap them, on single anions or in bonds between two, and not be a magnetic metal."]}, "run_times": {"this_property": ["Our DFT code, r²SCAN single point with density of states, 2 runs (15 atoms, 245 k-points, 1,521-point k-mesh for the density of states, spin-polarised): 46 to 60 s each on 16 vCPUs (AMD EPYC).", "Of these, the runs added for the analysis of the shells (methods run: r²SCAN) used 12 vCPU-minutes.", "Of these, the runs added for the analysis of the Fermi level (methods run: r²SCAN) used 16 vCPU-minutes.", "A calculation may also rest on runs that weren't added for it."]}}